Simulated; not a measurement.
{"material": "PtGa2", "structure_type": "space group Fm-3m", "space_group": "Fm-3m (225)", "method": "Plane-wave PAW DFT, on a perfect, fully ordered crystal. r²SCAN, PBEsol and RPBE each relaxed it at 0 K within its space group, and searched its primitive cell for a lower electronic or magnetic state. Each keeps its own lattice. The main method is r²SCAN, whose lattice and moments any further method takes, with no such search. Spin–orbit coupling is left out unless it's named. The linearised Boltzmann equation was solved with harmonic phonons and their couplings from density-functional perturbation theory. It leaves out thermal expansion, anharmonicity, defects, and scattering by other electrons or by spins. A mean resistivity is that of the mean conductivity. A mean free path is the Fermi surface's ρλ over the resistivity, unless it's weighted by the current.", "lab_check": "This method missed its lab check. At room temperature the main method differed from the measured phonon-limited resistivities of 10 compounds by a factor of 1.6 on average (7 too low). Studies of one compound can differ by 70%. It differed from 16 less certain values, most of which include defects' resistance, by a factor of 1.9 on average (15 too low).", "conventional_cell_by_method": {"r²SCAN": {"a_A": 5.934}, "PBEsol": {"a_A": 5.9211}, "RPBE": {"a_A": 6.0596}}, "primitive_cell_in_r²SCAN": {"vectors_A": [[0.0, 2.967, 2.967], [2.967, 0.0, 2.967], [2.967, 2.967, 0.0]], "fractional_sites": [["Pt", 0.0, 0.0, 0.0], ["Ga", 0.25, 0.25, 0.25], ["Ga", 0.75, 0.75, 0.75]]}, "doubts": ["Some of these results are doubtful; see the notes after them."], "by_method": {"r²SCAN": {"resistivity_uohm_cm": {"295 K": 10.7, "373 K": 13.7, "673 K": 24.8}, "at_295_K": {"mean_free_path_nm": 7.6, "current_weighted_mean_free_path_nm": 8.15}, "on_the_0_K_Fermi_surface": {"electron_phonon_coupling": 0.692, "transport_coupling": 0.666, "log_mean_phonon_meV": 8.7, "squared_plasma_energy_eV2": 71.8}}, "PBEsol": {"resistivity_uohm_cm": {"295 K": 10.9, "373 K": 13.9, "673 K": 25.5}, "at_295_K": {"mean_free_path_nm": 7.39, "current_weighted_mean_free_path_nm": 7.89}, "on_the_0_K_Fermi_surface": {"electron_phonon_coupling": 0.663, "transport_coupling": 0.645, "log_mean_phonon_meV": 8.41, "squared_plasma_energy_eV2": 68.2}}, "RPBE": {"resistivity_uohm_cm": {"295 K": 13.7, "373 K": 17.5, "673 K": 31.7}, "at_295_K": {"mean_free_path_nm": 6.08, "current_weighted_mean_free_path_nm": 6.5}, "on_the_0_K_Fermi_surface": {"electron_phonon_coupling": 0.754, "transport_coupling": 0.728, "log_mean_phonon_meV": 8.43, "squared_plasma_energy_eV2": 61.5}}, "r²SCAN with spin–orbit coupling": {"resistivity_uohm_cm": {"295 K": 11.6, "373 K": 14.8, "673 K": 26.9}, "at_295_K": {"mean_free_path_nm": 7.28, "current_weighted_mean_free_path_nm": 7.66}, "on_the_0_K_Fermi_surface": {"electron_phonon_coupling": 0.681, "transport_coupling": 0.656, "log_mean_phonon_meV": 9.0, "squared_plasma_energy_eV2": 65.2}}}, "mean_resistivity_at_295_K": {"range_across_methods_as_percent_of_their_mean": 26.0, "over_copper's_in_the_same_functional": {"r²SCAN": 6.46, "PBEsol": 6.75, "RPBE": 7.37, "r²SCAN with spin–orbit coupling": 7.0}}, "convergence_in_r²SCAN_at_295_K": {"meshes": {"electrons": [16, 16, 16], "phonons": [4, 4, 4], "scattering": [16, 16, 16]}, "compared_with": {"electrons": [24, 24, 24], "phonons": [6, 6, 6], "scattering": [24, 24, 24]}, "largest_change_of_the_resistivity_along_an_axis_percent": 0.0}, "notes_on_the_results": {"doubts": ["In r²SCAN with spin–orbit coupling the program warned that its phonons hadn't converged with their meshes."]}, "run_times": ["r²SCAN relaxation of the crystal, with a search for lower electronic states, in the DFT code (3 atoms): 51 s on 32 vCPUs (Intel Xeon).", "PBEsol relaxation of the crystal, with a search for lower electronic states, in the DFT code (3 atoms): 12 s on 32 vCPUs (AMD EPYC).", "RPBE relaxation of the crystal, with a search for lower electronic states, in the DFT code (3 atoms): 13 s on 32 vCPUs (AMD EPYC).", "r²SCAN phonons and phonon-limited resistivity, in the DFT code, 2 runs (3 atoms): 167 to 413 s each on 32 vCPUs (AMD EPYC, Intel Xeon).", "PBEsol phonons and phonon-limited resistivity, in the DFT code, 2 runs (3 atoms): 116 to 214 s each on 32 vCPUs (AMD EPYC, AMD EPYC 9755).", "RPBE phonons and phonon-limited resistivity, in the DFT code, 2 runs (3 atoms): 111 to 191 s each on 32 vCPUs (AMD EPYC, AMD EPYC 9755).", "r²SCAN with spin–orbit coupling phonons and phonon-limited resistivity, in the DFT code, 2 runs (3 atoms): 1,470 to 1,547 s each on 32 vCPUs (AMD EPYC 9755, Intel Xeon).", "r²SCAN phonons and phonon-limited resistivity, in the DFT code (3 atoms): 87 s on one H100."]}